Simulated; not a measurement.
{"formula": "CsLaCdSe3", "space_group": "Cmcm", "property": "relaxed structure and formation energy", "method": {"name": "r²SCAN+rVV10", "program": "dft"}, "notes": ["A learned potential took the relaxation's first steps, and DFT finished it. No distortion of lower symmetry was looked for, except any that an order of spins or orbitals brings, so the crystal may be unstable against one.", "The hull is built from a list of measured and predicted phases of these elements, in the same method. Most of those were relaxed by a learned potential and then loosely by DFT, which in a few left the potential's cell as it was.", "A label such as Se1 counts that element's sites, in the structure's order.", "The formation energy is relative to bcc Cs, double hcp La, hcp Cd and trigonal Se.", "Our list of phases has no other structure of this formula, so none was compared.", "The gap in r²SCAN+rVV10 is typically 20 to 30% too narrow, by our tests."], "structure": {"cell": {"a": 4.434, "b": 15.673, "c": 11.533}, "sites": [["Cs", "4c", 0, 0.2575, 0.25], ["La", "4a", 0, 0, 0], ["Cd", "4c", 0, 0.5407, 0.25], ["Se", "4c", 0, 0.9397, 0.25], ["Se", "8f", 0, 0.3751, 0.5549]], "relaxed_in": "r²SCAN+rVV10", "before_relaxation": {"source": "a calculated one, made by putting other elements into a structure from the Materials Project or the Crystallography Open Database and relaxing it with the learned potential PET-OMat", "space_group": "Cmcm", "cell": {"a": 4.5, "b": 16.274, "c": 11.647}, "sites": [["Cs", "4c", 0, 0.2547, 0.25], ["La", "4a", 0, 0, 0], ["Cd", "4c", 0, 0.5351, 0.25], ["Se", "4c", 0, 0.9378, 0.25], ["Se", "8f", 0, 0.3811, 0.5564]]}}, "values": {"formation_energy_eV_per_atom": -1.654, "energy_above_hull_meV_per_atom": 0, "cohesive_energy_eV_per_atom": 4.06, "band_gap_eV": 2.57, "gap_is_direct": true, "least_direct_gap_eV": 2.57, "density_g_per_cm3": 5.15, "volume_Å3_per_atom": 33.39, "magnetic_order": "none", "dimensions_of_bonding": 3, "is_polar": false, "nearest_neighbours_Å": {"Cd–Se": 2.61, "La–Se": 3.02, "Cs–Se": 3.62}, "neighbours": {"Cs": "8 Se (2 at 3.62, 4 at 3.78 and 2 at 3.97 Å)", "La": "6 Se (4 at 3.02 and 2 at 3.03 Å) [LaSe₆ octahedron, angles 86 to 94°]", "Cd": "4 Se (2 at 2.61 and 2 at 2.72 Å) [CdSe₄ tetrahedron, angles 107 to 119°]", "Se1": "2 Cd at 2.72 Å (109° apart), 2 La at 3.03 Å and 2 Cs at 3.62 Å", "Se2": "1 Cd at 2.61 Å, 2 La at 3.02 Å and 3 Cs (2 at 3.78 and 1 at 3.97 Å)"}, "shortest_distances_of_other_pairs_Å": {"La–Cd": 3.69}, "lowest_mixture_of_other_formulas": [{"formula": "Cs2Cd3Se4", "space_group": "Ibam", "share_of_atoms": 0.5, "formation_energy_eV_per_atom": -1.053, "structure_is_by_analogy": true}, {"formula": "La2Se3", "space_group": "Pnma", "share_of_atoms": 0.278, "formation_energy_eV_per_atom": -2.356, "structure_is_by_analogy": true}, {"formula": "CsLaSe2", "space_group": "R-3m", "share_of_atoms": 0.222, "formation_energy_eV_per_atom": -2.095, "structure_is_by_analogy": true}], "energy_above_that_mixture_meV_per_atom": -7}, "notes_on_the_results": {"notes": ["Through its 6 Se, La shares edges with 2 La and 4 Cd, and corners with 2 La (La–Se–La 144°). Through its 4 Se, Cd shares edges with 4 La, and corners with 2 Cd (Cd–Se–Cd 109°). That count leaves out Cs.", "No moments survive from a start with parallel spins.", "The band gap is direct, at Γ."], "on_the_method": {"known_error": "On compounds with a large volume per atom in our tests, it missed measured formation enthalpies by 0.06 eV per atom and volumes by 1.7% on average. Its competing phases and elements may have used any of our builds. Put on one zero, their energies agreed within 0.13 meV per atom in nine of ten, but about one magnetic run in fifty ended in another state."}}, "run_times": {"relaxation_and_ground_state": ["r²SCAN+rVV10 single point, 2 runs (12 atoms): 35 s (120 k-points) and 47 s (24 k-points, spin-polarised) on 4 vCPUs (Intel Xeon).", "r²SCAN+rVV10 relaxation (12 atoms, 24 k-points, 5 steps): 31 s on 4 vCPUs (Intel Xeon).", "r²SCAN+rVV10 single point with band energies (12 atoms, 24 k-points, bands at 49 k-points): 13 s on 16 vCPUs (Intel Xeon).", "r²SCAN+rVV10 single point with band energies (12 atoms, 24 k-points, bands at 19 k-points): 26 s on 4 vCPUs (Intel Xeon).", "Together these used 13 vCPU-minutes."]}}